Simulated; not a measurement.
{"formula": "ScMn2SiC", "space_group": "Cmcm", "property": "magnetocrystalline anisotropy and orbital moments", "method": {"name": "r²SCAN with spin–orbit coupling, in the projected form, by second variation, summed by tetrahedra, without the spins' canting", "program": "dft", "known_error": "On 20 ferromagnetic metals in our tests, given their measured structures and orders, it had the measured easy direction for 16 and the anisotropy constant within a factor of two for 10, but another order can reverse its sign. r²SCAN has no unique form for spins that can tilt. On 60 random magnets with small cells, in the DFT code but with smearing, older PAW data and coarser k-meshes, the spin–orbit part in its multicollinear form, which we trust less, differed from the projected form's by a median of 21%, and had the other sign for 6."}, "notes": ["The anisotropy is for 0 K, and includes the dipolar energy. We haven't tested the orbital moments against measurements.", "The remaining notes are on the crystal's structure and ground state.", "r²SCAN can give a metal moments that are too large, or that the real one lacks, and can choose the wrong order."], "caution": "Some of these results are doubtful; see the notes after them.", "structure": {"cell": {"a": 3.521, "b": 10.497, "c": 6.903}, "sites": [["Sc", "4c", 0, 0.4629, 0.25], ["Mn", "8f", 0, 0.1668, 0.0588], ["Si", "4c", 0, 0.7403, 0.25], ["C", "4a", 0, 0, 0]], "relaxed_in": "r²SCAN", "starting_structure": "a calculated one, made by putting other elements into a structure from the Materials Project or the Crystallography Open Database and relaxing it with the learned potential PET-OMat"}, "values": {"anisotropy_constant_MJ_per_m3": 0.0045, "anisotropy_energy_meV_per_magnetic_atom": 0.0009, "hard_axis": "b", "direction_is_clear_of_the_k_point_error": false, "spin_magnetisation_T": 0.59, "orbital_moments_μB": {"spins along a": {"Sc": -0.005, "Mn": 0.017}, "spins along c": {"Sc": -0.005, "Mn": 0.016}}}, "ground_state": {"method": "r²SCAN", "program": "dft", "energy_above_hull_meV_per_atom": 28, "magnetic_order": "ferromagnetic"}, "notes_on_the_results": {"notes": ["Spin–orbit coupling is added to the collinear state by second variation. In r²SCAN the spin moments within atomic spheres are Sc −0.06, Mn 1.56, Si −0.09, C −0.17 μB.", "The easiest direction comes out as a. Spins along c cost 0.0009 meV per magnetic atom more, and along b, the hardest, 0.0656. The barrier between the first two is K = 0.0045 MJ/m³, to within about 0.0237 from the k-points and how they are summed. K is too near its error, so which direction is easier isn't settled.", "In meV per magnetic atom, the energy along c less that along a is made of +0.0086 from spin–orbit coupling in second variation with smearing, −0.0094 from removing the smearing and +0.0017 from the dipolar fields between the atoms (without a sample's shape). Half the change in each element's spin–orbit energy is Sc −0.0007, Mn +0.0089, Si +0.0003, C −0.0001. That splits what two elements cause together equally between them, and would add up to the first part if second order were exact. The shares leave out what removing the smearing adds, so they are at best a rough guide to which element causes the anisotropy.", "Orbital moments are means over a site's atoms, projected on orthogonalised (Löwdin) atomic orbitals, in second variation, and positive where parallel to the atom's spin.", "The anisotropy field 2|K|/M would be 0.0192 T and the hardness 0.13, but no field, magnetic hardness or energy product is given as a value, since K's sign isn't settled.", "The dipolar part is summed over the spin density of the run without spin–orbit coupling. It leaves out each atom's field on itself, taking an atom to be all the points that lie nearest to it. With touching spheres as the atoms, it would be +0.0051 meV per magnetic atom, in place of +0.0017.", "In its projected form, r²SCAN sees the spin density only along the direction that is being tested, so a tilt of the spins away from that direction has no exchange field. Symmetry lets the spins cant when they lie along some of these directions. The projected form leaves out the energy of that canting, which can exceed the whole anisotropy, and reverse its sign.", "The finest k-mesh has 2,592 points. The directions' energies are summed on it by tetrahedra, which have no smearing but converge more slowly with the k-mesh. The density, the spin and orbital moments and the elements' shares have a Gaussian smearing of 0.1 eV. The PAW data and the cutoff, of 528 eV, are the defaults of the DFT code."]}, "run_times": {"this_property": ["r²SCAN single point (10 atoms, 324 k-points, spin-polarised): 46 s on 4 vCPUs (Intel Xeon).", "NumPy and SciPy, dipolar sum over the spin density: 10 s on 4 vCPUs (Intel Xeon).", "r²SCAN single point with force-theorem magnetic anisotropy, continued from the converged state (10 atoms, 324 k-points, 2,592-point k-mesh for the non-self-consistent bands, spin-polarised): 7.2 min on 4 vCPUs (Intel Xeon).", "Together these used 32 vCPU-minutes."]}}